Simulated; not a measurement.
{"material": "amorphous SiO₂/largely crystalline HfO₂ with an oxide layer of 75% Sn and 25% Ag", "family": "dipole layers between amorphous silica and largely crystalline hafnia", "design": {"dopant": "Sn", "codopant": "Ag", "share": 25}, "added_cations_1e14_per_cm2": {"Ag": 1.81, "Sn": 5.44}, "method": "Learned potentials made this structure. NEP89 quenched the two films, and PET-MAD relaxed them, and then, with every mass set to 25 u, melted the middle of the stack at 5000 K, held it at 3200 K for 4.5 ps, cooled it to 1400 K in 9 ps and then to 100 K, and relaxed it. r²SCAN at 500 eV (PAW, Γ point, dipole correction) then relaxed it for up to 12 steps, towards 0.12 eV/Å. Atoms tagged 0 stayed where the potentials put them, and those tagged 2 moved as one body. The undoped stacks' and crystalline oxides' values were calculated beforehand in the DFT code, with the same PAW files. A threshold shift is the vacuum step of a blank, which is the same stack with a layer of HfO₂, less this stack's.", "check_against_measurements": "This method missed its check: for six elements, differences between mean shifts were 0.32 V off, where 0.25 was allowed and predicting no change gives 0.44. That supports a large change's direction, and not its size. The other quantities are unchecked. No measured shift was compared for Ag. No measured shift was compared for Sn.", "limits": "There is no silicon channel, gate metal or fixed charge, and the layer was put at the interface by hand. The potentials have no explicit long-range electrostatics. PET-MAD's energies favour large dipoles more than r²SCAN's do, so it probably exaggerates differences between layers. The slab's free faces can set its gap. The melt's height is fixed by an assumed volume for each oxide, which the added thickness mostly repeats.", "note": "This is one small glass. Its step scatters from glass to glass by 0.6 to 1.2 V, depending on the layer, so only the mean of many is a prediction. A state's shares are as the DFT code divides it among the atoms, and another division would give other shares.", "zero_of_the_shifts": "The blank only adds HfO₂ to HfO₂, which should shift nothing, yet its vacuum step lies 0.26 ± 0.05 V from that of the stack with no layer, for an unknown cause. So the zero of these shifts is unsure by about that much, and those from the blank were mostly more negative than the measured ones. This layer's mean shift is negative from the blank and positive from the stack with no layer, so the calculation doesn't show which way it moves a threshold.", "threshold_shift_of_all_cells_V": {"mean": -0.268, "standard_error": 0.071, "cells": 116, "mean_from_the_stack_with_no_layer": 0.018}, "r2SCAN": {"vacuum_step_hafnia_less_silica_eV": -3.127, "slab_gap_eV": 1.258, "highest_filled_state_shares": {"O": 0.52, "Si": 0.03, "Hf": 0.0, "Sn": 0.0, "Ag": 0.44}, "lowest_empty_state_shares": {"O": 0.59, "Si": 0.02, "Hf": 0.04, "Sn": 0.3, "Ag": 0.04}, "threshold_shift_V": 2.58, "largest_force_left_eV_per_angstrom": 0.069, "dopants": {"Ag": {"effective_coordination_number": 2.36, "oxygen_bond_angstrom": 2.214, "share_of_its_oxygens_on_Si": 0.4, "share_of_its_oxygens_on_Hf": 0.4}, "Sn": {"effective_coordination_number": 4.89, "oxygen_bond_angstrom": 2.023, "share_of_its_oxygens_on_Si": 0.48, "share_of_its_oxygens_on_Hf": 0.38}}, "Si_O_Si_bridges": 41, "oxygens_on_one_Si": 14, "O_O_bonds": 0}, "structure_from_the_learned_potentials": {"cell_angstrom": [10.5, 10.5, 29.0], "elements": "O O Si Si O O O O O Si O O O Si Si Si O O Si O Si O O Si O Si O Si O O O O O O O Si Si O Si O Si Si Si O O O Si Si O Si O O O O Si O O Si O O O O O O Si O O O O O Si O Hf O O O O Hf Hf Hf O O O O O Hf O Hf O Hf O O O O Hf Hf O O Hf O O O Hf Hf Hf O O O O Hf O O Hf O O Hf Hf O O O O O O O O Hf O Hf O O O O Hf O O O Hf Hf O Hf O O Hf O O O O Sn Ag O O O O O Sn O Sn Sn Sn O Sn O O Ag O", "tags": "010111000101001111101011001110110110000000100001010000011011101101010011221212221111212121112222121211121222112221121122122111121112122122211212111111111111111111111", "positions_angstrom": [[4.548, 9.423, 6.197], [9.879, 3.442, 9.253], [1.286, 8.733, 8.806], [0.314, 2.201, 9.759], [3.863, 3.554, 10.247], [1.415, 2.756, 10.788], [8.358, 1.677, 8.367], [8.595, 7.397, 7.661], [8.01, 4.345, 7.472], [5.126, 6.678, 10.024], [7.079, 8.586, 5.708], [10.037, 1.014, 10.567], [4.397, 6.359, 8.584], [4.321, 5.8, 7.088], [6.741, 4.538, 11.579], [3.408, 1.025, 15.53], [8.754, 6.615, 10.231], [1.706, 7.609, 12.427], [0.228, 8.0, 12.955], [0.946, 1.65, 8.349], [9.35, 7.596, 9.103], [2.76, 8.645, 8.119], [5.954, 1.552, 9.586], [2.612, 3.703, 11.281], [8.089, 6.135, 5.481], [7.242, 4.876, 6.128], [7.996, 8.809, 14.314], [4.383, 2.07, 9.72], [5.007, 8.434, 14.902], [6.336, 0.711, 5.225], [6.041, 7.968, 9.96], [3.972, 6.913, 11.186], [6.229, 2.314, 7.265], [3.287, 0.915, 13.954], [2.046, 5.197, 11.438], [0.662, 1.818, 6.738], [0.393, 9.435, 6.131], [3.767, 2.085, 8.199], [6.037, 2.273, 5.667], [2.039, 2.406, 6.163], [8.977, 3.139, 7.936], [6.831, 1.205, 8.265], [10.246, 9.921, 10.687], [0.237, 0.528, 5.832], [6.647, 10.227, 7.644], [4.456, 2.57, 5.526], [3.451, 2.866, 6.782], [8.655, 5.974, 11.705], [1.895, 8.942, 5.69], [2.804, 6.442, 12.189], [9.952, 2.892, 6.654], [6.951, 3.549, 5.156], [3.434, 4.455, 7.064], [9.718, 8.455, 5.538], [8.378, 7.651, 6.073], [5.255, 2.976, 14.468], [5.969, 5.297, 10.382], [3.227, 8.516, 6.545], [9.179, 9.102, 9.752], [7.304, 7.048, 16.38], [3.954, 1.147, 10.998], [3.613, 6.975, 6.217], [0.249, 8.352, 14.522], [8.394, 4.373, 11.372], [6.135, 9.835, 6.147], [7.162, 5.924, 12.577], [0.512, 7.299, 8.983], [9.745, 6.678, 12.668], [0.296, 9.447, 7.744], [5.799, 5.492, 6.521], [0.99, 5.866, 16.361], [1.266, 9.594, 10.152], [1.447, 0.131, 22.315], [5.281, 8.885, 21.836], [9.195, 7.249, 19.856], [0.078, 0.134, 23.788], [1.171, 6.984, 20.155], [9.284, 1.88, 23.415], [1.446, 7.131, 22.314], [9.284, 8.879, 23.418], [0.965, 1.93, 18.071], [6.233, 1.864, 18.085], [3.997, 10.379, 19.461], [9.146, 8.727, 17.605], [5.327, 7.134, 23.794], [7.719, 7.084, 18.439], [8.138, 0.13, 23.843], [5.032, 5.532, 19.777], [2.558, 1.881, 22.031], [10.248, 5.329, 19.752], [3.421, 2.222, 18.821], [8.841, 5.349, 18.256], [0.079, 7.134, 23.788], [8.138, 3.631, 23.842], [4.031, 8.879, 23.419], [6.695, 7.131, 22.32], [6.336, 5.469, 18.299], [0.031, 5.386, 21.83], [2.294, 0.335, 18.448], [7.806, 1.881, 22.032], [3.868, 7.221, 20.173], [9.204, 10.467, 19.651], [7.634, 3.743, 18.485], [1.446, 3.631, 22.314], [5.17, 8.758, 19.673], [8.138, 7.13, 23.844], [5.327, 0.133, 23.792], [7.807, 5.382, 22.031], [3.221, 2.61, 16.11], [5.106, 1.706, 19.746], [7.809, 8.88, 22.032], [5.327, 3.633, 23.794], [4.03, 5.38, 23.42], [2.104, 7.003, 16.54], [8.741, 1.987, 18.272], [4.031, 1.88, 23.421], [7.752, 0.156, 18.245], [6.472, 7.124, 20.184], [0.032, 8.885, 21.831], [5.28, 5.386, 21.836], [3.41, 5.017, 18.711], [0.078, 3.632, 23.786], [2.886, 3.632, 23.842], [6.645, 8.924, 18.288], [1.107, 3.657, 20.034], [10.21, 1.961, 19.715], [6.09, 3.602, 20.091], [6.696, 0.13, 22.32], [6.481, 0.182, 20.123], [4.994, 0.621, 15.884], [9.023, 3.663, 20.095], [2.886, 0.13, 23.842], [2.52, 7.01, 18.537], [0.031, 1.886, 21.829], [2.56, 8.881, 22.028], [1.136, 0.267, 20.19], [9.283, 5.381, 23.416], [6.695, 3.631, 22.32], [5.28, 1.886, 21.836], [2.219, 3.541, 17.841], [7.487, 0.488, 16.121], [2.885, 7.13, 23.841], [10.43, 8.852, 19.689], [2.558, 5.381, 22.03], [6.09, 0.35, 13.081], [7.475, 3.67, 16.419], [3.379, 5.937, 13.629], [3.532, 4.246, 14.662], [7.512, 5.11, 14.676], [3.182, 3.295, 12.802], [4.426, 7.67, 17.888], [10.158, 9.303, 12.17], [10.003, 6.18, 15.881], [4.687, 5.161, 16.016], [9.167, 8.015, 15.659], [2.513, 0.126, 16.504], [5.243, 7.001, 16.167], [6.28, 2.193, 16.009], [6.383, 9.82, 14.748], [1.571, 8.895, 18.493], [4.701, 1.801, 12.755], [1.718, 4.491, 15.833], [6.048, 3.199, 12.038], [6.029, 9.396, 11.431], [0.957, 5.364, 18.011]]}, "structure_after_r2SCAN": {"cell_angstrom": [10.5, 10.5, 29.0], "elements": "O O Si Si O O O O O Si O O O Si Si Si O O Si O Si O O Si O Si O Si O O O O O O O Si Si O Si O Si Si Si O O O Si Si O Si O O O O Si O O Si O O O O O O Si O O O O O Si O Hf O O O O Hf Hf Hf O O O O O Hf O Hf O Hf O O O O Hf Hf O O Hf O O O Hf Hf Hf O O O O Hf O O Hf O O Hf Hf O O O O O O O O Hf O Hf O O O O Hf O O O Hf Hf O Hf O O Hf O O O O Sn Ag O O O O O Sn O Sn Sn Sn O Sn O O Ag O", "tags": "010111000101001111101011001110110110000000100001010000011011101101010011221212221111212121112222121211121222112221121122122111121112122122211212111111111111111111111", "positions_angstrom": [[4.548, 9.423, 6.197], [9.866, 3.434, 9.26], [1.286, 8.733, 8.806], [0.282, 2.175, 9.745], [3.858, 3.517, 10.258], [1.38, 2.736, 10.769], [8.358, 1.677, 8.367], [8.595, 7.397, 7.661], [8.01, 4.345, 7.472], [5.156, 6.632, 10.007], [7.079, 8.586, 5.708], [10.023, 0.984, 10.575], [4.397, 6.359, 8.584], [4.321, 5.8, 7.088], [6.737, 4.471, 11.525], [3.293, 0.768, 15.326], [8.754, 6.561, 10.195], [1.748, 7.537, 12.503], [0.235, 7.922, 12.932], [0.946, 1.65, 8.349], [9.35, 7.575, 9.095], [2.76, 8.645, 8.119], [5.966, 1.572, 9.59], [2.58, 3.666, 11.242], [8.089, 6.135, 5.481], [7.242, 4.876, 6.128], [7.832, 8.519, 14.094], [4.386, 2.053, 9.687], [4.809, 8.239, 14.669], [6.336, 0.711, 5.225], [6.105, 7.889, 9.945], [4.023, 6.855, 11.206], [6.229, 2.314, 7.265], [3.241, 0.706, 13.747], [2.062, 5.166, 11.463], [0.662, 1.818, 6.738], [0.393, 9.435, 6.131], [3.767, 2.085, 8.199], [6.037, 2.273, 5.667], [2.039, 2.406, 6.163], [8.977, 3.139, 7.936], [6.831, 1.205, 8.265], [10.253, 9.892, 10.694], [0.237, 0.528, 5.832], [6.647, 10.227, 7.644], [4.456, 2.57, 5.526], [3.451, 2.866, 6.782], [8.647, 5.915, 11.658], [1.895, 8.942, 5.69], [2.857, 6.39, 12.203], [9.952, 2.892, 6.654], [6.951, 3.549, 5.156], [3.434, 4.455, 7.064], [9.718, 8.455, 5.538], [8.378, 7.651, 6.073], [5.128, 2.784, 14.386], [5.964, 5.218, 10.327], [3.227, 8.516, 6.545], [9.18, 9.069, 9.776], [7.069, 6.793, 16.153], [3.924, 1.07, 10.902], [3.613, 6.975, 6.217], [0.134, 8.241, 14.512], [8.392, 4.307, 11.334], [6.135, 9.835, 6.147], [7.155, 5.858, 12.525], [0.512, 7.299, 8.983], [9.763, 6.598, 12.614], [0.296, 9.447, 7.744], [5.799, 5.492, 6.521], [0.808, 5.578, 16.111], [1.271, 9.585, 10.159], [1.198, -0.171, 22.065], [5.033, 8.583, 21.586], [8.971, 6.936, 19.636], [-0.17, -0.168, 23.538], [0.953, 6.682, 19.905], [9.035, 1.578, 23.165], [1.198, 6.829, 22.064], [9.035, 8.577, 23.168], [0.763, 1.631, 17.823], [6.045, 1.592, 17.861], [3.794, 10.082, 19.195], [8.969, 8.398, 17.416], [5.078, 6.832, 23.544], [7.501, 6.773, 18.198], [7.89, -0.172, 23.593], [4.821, 5.233, 19.522], [2.31, 1.579, 21.781], [10.039, 5.036, 19.496], [3.196, 1.922, 18.616], [8.655, 5.054, 18.003], [-0.169, 6.832, 23.538], [7.89, 3.329, 23.592], [3.783, 8.577, 23.169], [6.447, 6.829, 22.07], [6.165, 5.145, 18.091], [-0.217, 5.084, 21.58], [2.091, 0.033, 18.193], [7.558, 1.579, 21.782], [3.651, 6.933, 19.921], [8.997, 10.16, 19.439], [7.448, 3.445, 18.266], [1.198, 3.329, 22.064], [4.956, 8.461, 19.415], [7.89, 6.828, 23.594], [5.079, -0.169, 23.542], [7.559, 5.08, 21.781], [3.047, 2.337, 15.939], [4.893, 1.411, 19.491], [7.561, 8.578, 21.782], [5.079, 3.331, 23.544], [3.782, 5.078, 23.17], [1.939, 6.7, 16.297], [8.546, 1.673, 18.062], [3.783, 1.578, 23.171], [7.554, -0.15, 18.041], [6.25, 6.828, 19.942], [-0.216, 8.583, 21.581], [5.032, 5.084, 21.586], [3.181, 4.713, 18.519], [-0.17, 3.33, 23.536], [2.638, 3.33, 23.592], [6.455, 8.63, 18.066], [0.893, 3.358, 19.8], [10.012, 1.65, 19.464], [5.876, 3.298, 19.87], [6.448, -0.172, 22.07], [6.258, -0.115, 19.893], [4.862, 0.349, 15.725], [8.82, 3.37, 19.858], [2.638, -0.172, 23.592], [2.323, 6.718, 18.292], [-0.217, 1.584, 21.579], [2.312, 8.579, 21.778], [0.923, -0.036, 19.942], [9.034, 5.079, 23.166], [6.446, 3.329, 22.07], [5.032, 1.584, 21.586], [2.019, 3.24, 17.612], [7.361, 0.163, 15.939], [2.637, 6.828, 23.591], [10.202, 8.533, 19.415], [2.31, 5.079, 21.78], [6.125, 0.33, 13.033], [7.371, 3.355, 16.21], [3.451, 5.812, 13.626], [3.403, 4.026, 14.555], [7.399, 4.828, 14.521], [3.101, 3.157, 12.743], [4.25, 7.354, 17.647], [10.198, 9.253, 12.175], [9.828, 5.902, 15.619], [4.486, 4.888, 15.976], [8.982, 7.733, 15.448], [2.383, -0.156, 16.266], [4.997, 6.742, 15.851], [6.194, 1.874, 15.787], [6.243, 9.556, 14.524], [1.364, 8.592, 18.246], [4.669, 1.691, 12.639], [1.54, 4.209, 15.586], [6.028, 3.159, 12.045], [6.145, 9.384, 11.334], [0.754, 5.072, 17.754]]}, "run_times": ["melt and quench of 2 cells with the learned potential PET-MAD, 64 runs (165 atoms): 2,189 to 5,012 s each on 4 vCPUs (AMD EPYC, Intel Xeon).", "r²SCAN relaxation, 127 runs (165 atoms): 136 to 1,533 s each on 16 vCPUs (AMD EPYC, Intel Xeon).", "HSE06 single point, 4 runs (165 atoms): 758 to 1,166 s each on 16 vCPUs (Intel Xeon)."]}